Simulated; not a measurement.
{"formula": "InF3", "space_group": "R-3c", "property": "the gap, split-off energies, and Rashba and valley splittings of an insulator", "method": {"name": "a study of the band edges with spin–orbit coupling, starting from the crystal as relaxed in r²SCAN", "program": "dft", "settings": {"functional": "r2SCAN"}, "run_in": "r²SCAN with spin–orbit coupling", "as_run": ["The DFT code calculated the crystal again in r²SCAN with spin–orbit coupling, self-consistently and with no atom moved."], "in_general": "The DFT code finds the band edges self-consistently with spin–orbit coupling, on the ground state's structure. A Rashba or other linear coefficient is half the slope at which the spins' branches part, from where time reversal joins them. In r²SCAN, split-off energies lie typically 5% under the measurements in Carrier and Wei (arXiv:cond-mat/0403409). One giant Rashba splitting matches Sakano's photoemission (arXiv:1205.3005). The gaps are too narrow. The DFT code gives the levels and spins. Our own scripts take their differences and slopes, and take the crystal field out of a split-off energy by Hopfield's model."}, "notes": ["The DFT code calculated the crystal again in r²SCAN with spin–orbit coupling, self-consistently and with no atom moved.", "The crystal has an inversion, which with time reversal keeps every level twofold, so no band's spins are split."], "values": {"band_gap_with_spin–orbit_coupling_in_r²SCAN_in_eV": 5.13, "split-off_energy_of_the_valence_edge_in_r²SCAN_in_eV": null, "spin_splitting_at_the_valence_edge_in_r²SCAN_in_meV": 0, "linear_coefficient_of_the_valence_edge's_spin_splitting_in_r²SCAN_in_eV_Å": 0, "share_of_Rashba's_pattern_in_the_valence_edge's_spins_in_r²SCAN_in_%": 0, "share_of_the_valence_edge's_spins_on_one_axis_in_r²SCAN_in_%": null, "overall_share_of_the_valence_edge's_spins_on_one_axis_in_r²SCAN_in_%": null, "split-off_energy_of_the_conduction_edge_in_r²SCAN_in_eV": null, "spin_splitting_at_the_conduction_edge_in_r²SCAN_in_meV": 0, "linear_coefficient_of_the_conduction_edge's_spin_splitting_in_r²SCAN_in_eV_Å": 0, "share_of_Rashba's_pattern_in_the_conduction_edge's_spins_in_r²SCAN_in_%": 0, "share_of_the_conduction_edge's_spins_on_one_axis_in_r²SCAN_in_%": null, "overall_share_of_the_conduction_edge's_spins_on_one_axis_in_r²SCAN_in_%": null, "valley_splitting_of_the_valence_edge_in_r²SCAN_in_meV": 0}, "structure": {"cell": {"a": 5.296, "c": 14.602}, "sites": [["In", "6b", 0, 0, 0], ["F", "18e", 0.3671, 0, 0.25]], "relaxed_in": "r²SCAN", "starting_structure": "a measured one from the Crystallography Open Database"}, "notes_on_the_results": {"notes": ["Band gap with the coupling: 5.13 eV, indirect, from the zone-boundary point k = (0, 0.5, 1) to Γ, against 5.13 eV without it. At the conduction edge's k-point the direct gap is only 40 meV wider. Here k is in the reciprocal axes of the conventional cell.", "Without the coupling, neither edge is a threefold level that lies clear of the other bands, so no split-off energy is given."]}, "run_times": {"this_calculation": ["r²SCAN+SOC single point with band energies (8 atoms, 108 k-points, with a search for the band edges over many further k-points): 12 s on 16 vCPUs (AMD EPYC)."]}}